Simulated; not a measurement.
{"material": "ZrCr₂ on CdS(10-10)", "family": "metallic compounds on III–V and II–VI semiconductors", "design": {"semiconductor": "CdS", "face": "(10-10)", "contact": "ZrCr2"}, "name": "ZrCr₂ on CdS(10-10)", "semiconductor": "CdS", "semiconductor_face": "(10-10)", "contact": "ZrCr2", "contact_structure": "relaxed from COD 1524738", "contact_space_group": "Fd-3m", "spin": "none, so any magnetic order is left out", "terminating_element": null, "segregated_element": null, "method": "Periodic cells of alternating semiconductor and contact, each with two interfaces and its own orientation of the contact, which takes the strain. The learned potential PET-MAD chose each cell's endings and arrangement. Our DFT code then relaxed all but the semiconductor's middle in r²SCAN (PAW, 480 eV). A barrier joins r²SCAN's Fermi level to the bulk's HSE06 band edges through the electrostatic potential in that middle, with spin–orbit coupling in the valence edge. It and the interface energy are means of the cell's two interfaces. The interface energy is against the bulk semiconductor and the strained contact, whose strain energy is the learned potential's, at the chemical potentials given, which are in the middle of any range that is left free, and against the pure element for any added atoms. That with no reservoir has each cell at the potentials that favour it least, of those that the two crystals allow. A relaxation has settled once its forces are under 0.12 eV/Å and the next step promises under 0.03 eV, or once they are under 0.35 eV/Å and two steps have gained under 0.03 eV.", "check_against_measurements": {"summary": "This method failed its comparison with measurements on such contacts. Against 47 published barriers of cleanly laid contacts on III–V crystals, nearly all pure metals and two on an antimony-covered face, it was 0.30 eV off (root mean square), and 0.19 eV too low on average. The difference between two contacts on one crystal was 0.22 eV off, which is worse than the 0.17 eV of predicting none, though the difference between two semiconductors under one metal did beat that. These compounds, the ordered alloys and interface energies are unchecked. So these values are this method's, and aren't known to be a real contact's.", "properties": {}}, "notes": ["with one cell, the barrier is that of the arrangement found, and another search could give a different one", "every interface is clean and at 0 K; the search lets the outer 3 to 4 Å of each crystal mix, which for a reactive metal can take up most or all of the contact, as that may be only 11 Å thick", "the search is short and can miss the lowest arrangement, and the barriers have no image lowering or band bending", "the k-mesh is shifted to leave out the zone's centre, so states at a band's very edge aren't sampled; a negative barrier means that the Fermi level lies in the band, and its size is rough", "VASP supplied the band edges' small steps from the k-mesh to the true extrema, and the spin–orbit shift", "the comparison with measurements above has no II–VI crystal; in a separate one, electron barriers on ZnS, ZnTe and CdTe were nearly 0.4 eV too low"], "caution": "Some of these results are doubtful; see the notes after them.", "electron_barrier_eV": 0.29, "hole_barrier_eV": 1.87, "hse06_band_gap_eV": 2.16, "interface_energy_J_per_m2": 0.18, "interface_energy_with_no_reservoir_J_per_m2": 0.47, "values_are": "means over the cells", "cells_without_a_result": 0, "barrier_standard_error_eV": 0.14, "barrier_standard_error_is": "from the 0.14 eV by which such a contact's cells usually scatter", "chemical_potentials_against_the_elements_eV": {"Cd": -0.81, "S": -0.81, "Zr": 0.0, "Cr": 0.0}, "cells": [{"contact_face": "(311)", "contact_strains_percent": [-4.2, -6.1], "area_angstrom2": 113.1, "formula": "Cd54Cr69S59Zr40", "electron_barrier_eV": 0.29, "hole_barrier_eV": 1.87, "interface_energy_J_per_m2": 0.18, "rough_electron_barriers_at_the_semiconductors_upper_and_lower_faces_from_the_field_in_its_middle_eV": [0.2, 0.38], "depth_of_the_deepest_atom_whose_bonding_differs_from_the_bulks_angstrom": 3.5, "k_mesh": [4, 2, 1], "largest_force_eV_per_angstrom": 0.07, "relaxation_settled": true, "thickest_mixed_layer_angstrom": 1.4, "contact_atoms": 109, "contact_atoms_over_3.6_angstrom_from_the_semiconductors": 69, "structure_from_the_learned_potential": {"lattice_angstrom": [[-8.341, 0.0, 0.0], [-4.17, -13.555, 0.0], [-2.126, 2.148, 38.697]], "species": ["Zr", "Zr", "Zr", "Cr", "Cr", "Cr", "Cr", "Cr", "Cr", "Cr", "Cr", "Cr", "Zr", "Zr", "Zr", "Cr", "Cr", "Cr", "Cr", "Zr", "Cr", "Zr", "Zr", "Cr", "Cr", "Cr", "Cr", "Cr", "Cr", "Cr", "Zr", "Zr", "Zr", "S", "S", "S", "S", "Zr", "S", "Zr", "Cd", "S", "Cd", "Cd", "Cd", "S", "Cd", "Cd", "S", "S", "S", "S", "Cd", "Cd", "S", "Cd", "S", "S", "Cd", "S", "Cd", "S", "Cd", "Cd", "Cd", "S", "Cd", "S", "Cd", "S", "Cd", "S", "Cd", "S", "Cd", "S", "Cd", "S", "Cd", "S", "Cd", "S", "Cd", "S", "Cd", "S", "Cd", "S", "Cd", "S", "Cd", "S", "Cd", "S", "Cd", "S", "Cd", "S", "Cd", "S", "Cd", "S", "Cd", "S", "Cd", "S", "Cd", "S", "Cd", "S", "Cd", "S", "Cd", "S", "Cd", "S", "Cd", "S", "Cd", "S", "Cd", "S", "Cd", "S", "Cd", "S", "Cd", "S", "Cd", "Cd", "S", "S", "S", "S", "Cd", "Cd", "S", "Cd", "Cd", "Cd", "Cd", "Cd", "S", "S", "Zr", "S", "S", "Zr", "S", "S", "Zr", "Zr", "Zr", "Cr", "Cr", "Cr", "Cr", "Zr", "Cr", "Cr", "Cr", "Zr", "Cr", "Zr", "Cr", "Cr", "Cr", "Cr", "Zr", "Zr", "Zr", "Cr", "Cr", "Cr", "Cr", "Cr", "Cr", "Cr", "Cr", "Cr", "Zr", "Zr", "Zr", "Cr", "Cr", "Cr", "Zr", "Zr", "Zr", "Cr", "Cr", "Cr", "Cr", "Cr", "Cr", "Cr", "Cr", "Cr", "Zr", "Zr", "Zr", "Cr", "Cr", "Cr", "Zr", "Zr", "Zr", "Cr", "Cr", "Cr", "Cr", "Cr", "Cr", "Cr", "Cr", "Cr", "Zr", "Zr", "Zr", "Cr", "Cr", "Cr"], "cartesian_positions_angstrom": [[-4.24, -1.736, -17.395], [-2.923, -6.252, -17.302], [-9.838, -10.776, -17.164], [-4.985, -4.408, -17.201], [-8.483, -6.623, -17.106], [-6.303, -13.483, -17.044], [-1.487, -2.16, -17.087], [-7.748, -8.943, -17.014], [-7.022, -11.199, -16.952], [-9.175, -4.406, -17.086], [-10.495, -13.461, -16.975], [-3.609, -8.952, -16.932], [-5.639, -7.085, -16.867], [-7.059, -2.558, -16.866], [-4.203, -11.642, -16.53], [-10.02, -8.328, -16.018], [-8.475, -12.821, -15.985], [-2.894, -3.798, -15.983], [-7.91, -7.7, -15.174], [-7.051, -4.988, -15.228], [-4.974, -3.136, -15.089], [-8.406, -0.686, -15.014], [-5.657, -9.54, -14.936], [-6.394, -12.24, -14.873], [-5.589, -0.923, -14.812], [-4.336, -5.426, -14.761], [-9.222, -3.182, -14.778], [-3.662, -7.68, -14.586], [-10.463, -12.159, -14.512], [-11.156, -10.025, -14.516], [-2.902, -1.362, -14.548], [-10.006, -5.762, -14.472], [-8.442, -10.314, -14.254], [-5.928, -7.044, -14.249], [-9.806, -8.162, -13.759], [-8.266, -12.832, -13.644], [-8.214, -4.541, -13.055], [-4.641, -11.879, -12.94], [-6.954, -0.271, -12.932], [-6.372, -2.798, -12.908], [-3.289, -3.735, -12.879], [-4.233, -9.317, -12.758], [-1.013, -1.886, -12.079], [-4.101, -6.338, -11.919], [-10.195, -10.947, -11.821], [-7.864, -9.565, -11.76], [-8.3, -7.144, -11.106], [-3.775, -0.352, -11.042], [-4.679, -2.684, -10.988], [-5.633, -12.862, -10.554], [-6.21, -5.979, -10.321], [-2.103, -6.141, -10.222], [-1.572, -3.65, -9.99], [-7.036, -3.434, -9.953], [-9.414, -12.267, -9.854], [-7.14, -10.86, -9.713], [-6.314, -9.442, -7.835], [-10.437, -9.437, -7.98], [-10.267, -13.5, -7.745], [-2.188, -2.581, -7.785], [-6.25, -6.873, -7.904], [-6.381, -2.495, -7.7], [-10.463, -6.972, -7.724], [-1.864, -0.075, -7.796], [-4.104, -10.104, -6.661], [-4.044, -12.696, -6.63], [-8.488, -10.142, -6.59], [-8.126, -12.728, -6.603], [-8.456, -3.45, -6.545], [-8.34, -5.99, -6.674], [-4.292, -3.441, -6.596], [-4.216, -5.984, -6.646], [-8.341, -6.774, -4.214], [-8.341, -9.329, -4.214], [-4.17, -6.774, -4.214], [-4.17, -9.329, -4.214], [-8.341, -13.552, -4.214], [-4.17, -2.551, -4.214], [-4.17, -13.552, -4.214], [-8.341, -2.551, -4.214], [-10.426, -10.163, -3.01], [-10.426, -12.718, -3.01], [-6.256, -10.163, -3.01], [-6.256, -12.718, -3.01], [-6.256, -3.386, -3.01], [-6.256, -5.94, -3.01], [-2.085, -3.386, -3.01], [-2.085, -5.94, -3.01], [-6.256, -6.774, -0.602], [-6.256, -9.329, -0.602], [-2.085, -6.774, -0.602], [-10.426, -9.329, -0.602], [-6.256, -13.552, -0.602], [-2.085, -2.551, -0.602], [-10.426, -13.552, -0.602], [-6.256, -2.551, -0.602], [-8.341, -10.163, 0.602], [-8.341, -12.718, 0.602], [-4.17, -10.163, 0.602], [-4.17, -12.718, 0.602], [-4.17, -3.386, 0.602], [-4.17, -5.94, 0.602], [-8.341, -3.386, 0.602], [-8.341, -5.94, 0.602], [-4.17, -6.774, 3.01], [-4.17, -9.329, 3.01], [-8.341, -6.774, 3.01], [-8.341, -9.329, 3.01], [-4.17, -13.552, 3.01], [-8.341, -2.551, 3.01], [-8.341, -13.552, 3.01], [-4.17, -2.551, 3.01], [-6.256, -10.163, 4.214], [-6.256, -12.718, 4.214], [-10.426, -10.163, 4.214], [-10.426, -12.718, 4.214], [-2.085, -3.386, 4.214], [-2.085, -5.94, 4.214], [-6.256, -3.386, 4.214], [-6.256, -5.94, 4.214], [-2.208, -6.784, 6.641], [-10.278, -9.315, 6.551], [-6.253, -6.819, 6.564], [-6.424, -9.349, 6.607], [-10.334, -13.382, 6.689], [-6.244, -2.48, 6.74], [-6.167, -13.56, 6.572], [-1.952, -2.61, 6.679], [-4.162, -10.16, 7.196], [-8.232, -3.764, 7.614], [-8.174, -12.646, 7.841], [-4.276, -5.872, 7.842], [-4.183, -12.612, 7.824], [-8.358, -6.232, 7.883], [-4.105, -3.292, 7.875], [-8.324, -10.022, 8.252], [-4.061, -9.141, 9.603], [-3.677, -0.79, 9.728], [-4.852, -11.67, 10.143], [-4.988, -6.733, 10.223], [-7.855, -7.453, 10.22], [-9.98, -9.5, 10.439], [-8.028, -4.065, 10.551], [-10.315, -12.892, 10.625], [-6.413, -1.948, 10.631], [-0.735, -1.232, 10.652], [-4.632, -3.869, 10.671], [-2.162, -3.367, 10.792], [-2.283, -6.082, 10.835], [-7.666, -12.153, 11.97], [-4.678, -9.193, 12.095], [-6.304, -4.719, 12.329], [-12.016, -13.304, 12.411], [-5.016, -0.341, 12.508], [-8.317, -2.644, 12.487], [-3.61, -5.052, 12.518], [-9.858, -11.579, 12.593], [-7.804, -9.631, 12.64], [-4.35, -2.556, 12.569], [-2.76, -7.377, 12.719], [-6.692, -7.256, 12.781], [-2.27, -0.76, 12.762], [-5.683, -11.53, 12.81], [-9.056, -5.536, 12.784], [-10.489, -9.522, 13.091], [-6.416, -2.048, 13.636], [-4.734, -6.618, 13.766], [-3.607, -11.074, 13.966], [-2.16, -3.318, 14.356], [-7.802, -12.26, 14.612], [-9.065, -7.803, 14.767], [-7.746, -3.735, 14.766], [-8.47, -1.444, 14.777], [-6.326, -8.22, 14.884], [-4.27, -1.435, 14.803], [-5.729, -10.428, 14.922], [-2.808, -5.965, 14.885], [-6.998, -5.969, 14.908], [-9.779, -10.454, 15.061], [-5.014, -12.731, 14.956], [-4.948, -4.111, 15.067], [-10.538, -13.141, 15.127], [-3.582, -8.636, 15.278], [-2.218, -0.84, 15.908], [-7.744, -9.85, 16.107], [-9.149, -5.333, 15.959], [-3.594, -11.093, 16.948], [-4.947, -6.569, 16.887], [-6.364, -2.073, 16.764], [-4.286, -0.23, 17.072], [-9.848, -9.199, 17.288], [-2.893, -4.72, 17.088], [-7.054, -4.732, 17.083], [-0.128, -0.225, 17.089], [-5.694, -9.245, 17.187], [-3.581, -2.488, 17.044], [-9.159, -11.505, 17.195], [-2.184, -6.982, 17.206], [-7.739, -7.386, 17.486], [-9.171, -2.897, 17.285], [-6.395, -11.918, 17.438], [-4.989, -4.118, 18.218], [-10.547, -13.157, 18.232], [-3.621, -8.63, 18.366], [-2.22, -0.844, 19.05], [-7.734, -9.857, 19.229], [-9.159, -5.343, 19.1], [-7.073, -3.502, 19.308], [-4.31, -12.537, 19.384], [-5.678, -8.031, 19.483], [-9.844, -8.009, 19.512], [-2.919, -3.513, 19.342], [-8.474, -12.528, 19.371], [-6.377, -5.765, 19.4], [-7.785, -1.221, 19.282], [-4.989, -10.279, 19.49], [-10.566, -10.669, 19.726], [-3.636, -6.174, 19.697], [-4.996, -1.661, 19.593], [-7.722, -7.424, 20.608], [-9.178, -2.867, 20.423], [-6.362, -11.919, 20.556]]}, "structure_relaxed_in_r2scan": {"lattice_angstrom": [[-8.341, 0.0, 0.0], [-4.17, -13.555, 0.0], [-2.234, 2.025, 38.788]], "species": ["Zr", "Zr", "Zr", "Cr", "Cr", "Cr", "Cr", "Cr", "Cr", "Cr", "Cr", "Cr", "Zr", "Zr", "Zr", "Cr", "Cr", "Cr", "Cr", "Zr", "Cr", "Zr", "Zr", "Cr", "Cr", "Cr", "Cr", "Cr", "Cr", "Cr", "Zr", "Zr", "Zr", "S", "S", "S", "S", "Zr", "S", "Zr", "Cd", "S", "Cd", "Cd", "Cd", "S", "Cd", "Cd", "S", "S", "S", "S", "Cd", "Cd", "S", "Cd", "S", "S", "Cd", "S", "Cd", "S", "Cd", "Cd", "Cd", "S", "Cd", "S", "Cd", "S", "Cd", "S", "Cd", "S", "Cd", "S", "Cd", "S", "Cd", "S", "Cd", "S", "Cd", "S", "Cd", "S", "Cd", "S", "Cd", "S", "Cd", "S", "Cd", "S", "Cd", "S", "Cd", "S", "Cd", "S", "Cd", "S", "Cd", "S", "Cd", "S", "Cd", "S", "Cd", "S", "Cd", "S", "Cd", "S", "Cd", "S", "Cd", "S", "Cd", "S", "Cd", "S", "Cd", "S", "Cd", "S", "Cd", "S", "Cd", "Cd", "S", "S", "S", "S", "Cd", "Cd", "S", "Cd", "Cd", "Cd", "Cd", "Cd", "S", "S", "Zr", "S", "S", "Zr", "S", "S", "Zr", "Zr", "Zr", "Cr", "Cr", "Cr", "Cr", "Zr", "Cr", "Cr", "Cr", "Zr", "Cr", "Zr", "Cr", "Cr", "Cr", "Cr", "Zr", "Zr", "Zr", "Cr", "Cr", "Cr", "Cr", "Cr", "Cr", "Cr", "Cr", "Cr", "Zr", "Zr", "Zr", "Cr", "Cr", "Cr", "Zr", "Zr", "Zr", "Cr", "Cr", "Cr", "Cr", "Cr", "Cr", "Cr", "Cr", "Cr", "Zr", "Zr", "Zr", "Cr", "Cr", "Cr", "Zr", "Zr", "Zr", "Cr", "Cr", "Cr", "Cr", "Cr", "Cr", "Cr", "Cr", "Cr", "Zr", "Zr", "Zr", "Cr", "Cr", "Cr"], "cartesian_positions_angstrom": [[-4.169, -1.675, -17.399], [-2.863, -6.203, -17.321], [-9.752, -10.708, -17.188], [-4.928, -4.364, -17.2], [-8.427, -6.578, -17.123], [-6.221, -13.411, -17.051], [-1.411, -2.1, -17.066], [-7.685, -8.9, -17.049], [-6.936, -11.13, -16.99], [-9.116, -4.342, -17.09], [-10.402, -13.416, -16.991], [-3.537, -8.877, -16.953], [-5.621, -7.033, -16.851], [-6.987, -2.505, -16.832], [-4.112, -11.565, -16.535], [-9.941, -8.282, -16.01], [-8.391, -12.758, -15.99], [-2.844, -3.76, -15.97], [-7.862, -7.673, -15.112], [-7.076, -4.932, -15.237], [-4.87, -3.146, -15.06], [-8.356, -0.625, -15.012], [-5.641, -9.49, -14.933], [-6.309, -12.209, -14.876], [-5.516, -0.809, -14.843], [-4.319, -5.326, -14.729], [-9.187, -3.165, -14.759], [-3.612, -7.692, -14.616], [-10.39, -12.087, -14.523], [-11.118, -9.986, -14.53], [-2.834, -1.317, -14.549], [-9.982, -5.758, -14.462], [-8.387, -10.276, -14.229], [-5.871, -6.976, -14.251], [-9.754, -8.143, -13.737], [-8.156, -12.779, -13.613], [-8.207, -4.548, -13.028], [-4.595, -11.816, -12.941], [-6.891, -0.16, -12.96], [-6.403, -2.718, -13.007], [-3.221, -3.678, -12.83], [-4.237, -9.271, -12.748], [-0.926, -1.922, -12.119], [-4.072, -6.303, -11.913], [-10.198, -10.885, -11.812], [-7.842, -9.541, -11.733], [-8.266, -7.122, -11.09], [-3.84, -0.346, -11.079], [-4.802, -2.654, -10.989], [-5.668, -12.868, -10.573], [-6.199, -5.942, -10.315], [-2.089, -6.178, -10.185], [-1.715, -3.652, -10.051], [-7.166, -3.354, -10.028], [-9.418, -12.24, -9.834], [-7.136, -10.858, -9.712], [-6.312, -9.426, -7.824], [-10.435, -9.419, -7.947], [-10.279, -13.496, -7.758], [-2.198, -2.58, -7.79], [-6.244, -6.852, -7.929], [-6.402, -2.49, -7.731], [-10.463, -6.95, -7.697], [-1.875, -0.063, -7.876], [-4.116, -10.121, -6.664], [-4.066, -12.702, -6.632], [-8.471, -10.16, -6.593], [-8.125, -12.739, -6.603], [-8.454, -3.434, -6.564], [-8.329, -5.979, -6.658], [-4.313, -3.42, -6.622], [-4.224, -5.969, -6.632], [-8.341, -6.774, -4.214], [-8.341, -9.329, -4.214], [-4.17, -6.774, -4.214], [-4.17, -9.329, -4.214], [-8.341, -13.552, -4.214], [-4.17, -2.551, -4.214], [-4.17, -13.552, -4.214], [-8.341, -2.551, -4.214], [-10.426, -10.163, -3.01], [-10.426, -12.718, -3.01], [-6.256, -10.163, -3.01], [-6.256, -12.718, -3.01], [-6.256, -3.386, -3.01], [-6.256, -5.94, -3.01], [-2.085, -3.386, -3.01], [-2.085, -5.94, -3.01], [-6.256, -6.774, -0.602], [-6.256, -9.329, -0.602], [-2.085, -6.774, -0.602], [-10.426, -9.329, -0.602], [-6.256, -13.552, -0.602], [-2.085, -2.551, -0.602], [-10.426, -13.552, -0.602], [-6.256, -2.551, -0.602], [-8.341, -10.163, 0.602], [-8.341, -12.718, 0.602], [-4.17, -10.163, 0.602], [-4.17, -12.718, 0.602], [-4.17, -3.386, 0.602], [-4.17, -5.94, 0.602], [-8.341, -3.386, 0.602], [-8.341, -5.94, 0.602], [-4.17, -6.774, 3.01], [-4.17, -9.329, 3.01], [-8.341, -6.774, 3.01], [-8.341, -9.329, 3.01], [-4.17, -13.552, 3.01], [-8.341, -2.551, 3.01], [-8.341, -13.552, 3.01], [-4.17, -2.551, 3.01], [-6.256, -10.163, 4.214], [-6.256, -12.718, 4.214], [-10.426, -10.163, 4.214], [-10.426, -12.718, 4.214], [-2.085, -3.386, 4.214], [-2.085, -5.94, 4.214], [-6.256, -3.386, 4.214], [-6.256, -5.94, 4.214], [-2.218, -6.749, 6.676], [-10.313, -9.28, 6.53], [-6.263, -6.758, 6.596], [-6.401, -9.294, 6.576], [-10.329, -13.388, 6.707], [-6.248, -2.464, 6.714], [-6.152, -13.534, 6.601], [-1.949, -2.573, 6.641], [-4.175, -10.125, 7.276], [-8.246, -3.7, 7.644], [-8.168, -12.62, 7.849], [-4.29, -5.828, 7.878], [-4.162, -12.593, 7.848], [-8.37, -6.176, 7.904], [-4.1, -3.206, 7.941], [-8.327, -9.975, 8.17], [-4.028, -9.128, 9.682], [-3.676, -0.823, 9.723], [-4.754, -11.653, 10.26], [-5.084, -6.736, 10.285], [-7.892, -7.555, 10.238], [-9.924, -9.636, 10.444], [-8.025, -4.088, 10.637], [-10.276, -12.902, 10.661], [-6.372, -1.968, 10.685], [-0.722, -1.26, 10.698], [-4.618, -3.917, 10.754], [-2.182, -3.391, 10.819], [-2.28, -6.091, 10.856], [-7.599, -12.213, 12.067], [-4.707, -9.149, 12.2], [-6.295, -4.687, 12.422], [-11.932, -13.4, 12.473], [-4.971, -0.423, 12.546], [-8.348, -2.671, 12.561], [-3.594, -5.178, 12.64], [-9.79, -11.617, 12.649], [-7.757, -9.692, 12.736], [-4.324, -2.612, 12.646], [-2.689, -7.456, 12.719], [-6.741, -7.239, 12.793], [-2.22, -0.84, 12.836], [-5.601, -11.574, 12.924], [-9.039, -5.529, 12.783], [-10.52, -9.519, 13.054], [-6.387, -2.071, 13.738], [-4.8, -6.668, 13.817], [-3.555, -11.107, 13.961], [-2.156, -3.364, 14.424], [-7.776, -12.314, 14.66], [-9.07, -7.843, 14.775], [-7.757, -3.774, 14.842], [-8.462, -1.484, 14.852], [-6.321, -8.248, 14.948], [-4.269, -1.476, 14.885], [-5.695, -10.455, 15.016], [-2.82, -6.007, 14.914], [-7.009, -6.002, 14.964], [-9.781, -10.492, 15.087], [-4.989, -12.772, 14.998], [-4.945, -4.162, 15.148], [-10.519, -13.178, 15.204], [-3.565, -8.661, 15.313], [-2.208, -0.878, 15.993], [-7.74, -9.885, 16.147], [-9.127, -5.377, 16.018], [-3.584, -11.134, 16.996], [-4.962, -6.617, 16.943], [-6.381, -2.12, 16.855], [-4.292, -0.268, 17.165], [-9.836, -9.269, 17.299], [-2.906, -4.768, 17.156], [-7.072, -4.778, 17.174], [-0.127, -0.262, 17.168], [-5.679, -9.288, 17.261], [-3.605, -2.525, 17.125], [-9.145, -11.558, 17.254], [-2.194, -7.013, 17.227], [-7.738, -7.431, 17.539], [-9.182, -2.937, 17.376], [-6.374, -11.954, 17.506], [-5.023, -4.175, 18.301], [-10.549, -13.203, 18.317], [-3.608, -8.672, 18.408], [-2.243, -0.885, 19.136], [-7.748, -9.913, 19.284], [-9.21, -5.404, 19.167], [-7.12, -3.562, 19.413], [-4.32, -12.59, 19.464], [-5.691, -8.076, 19.545], [-9.87, -8.066, 19.528], [-2.964, -3.559, 19.405], [-8.482, -12.58, 19.461], [-6.422, -5.821, 19.484], [-7.807, -1.285, 19.393], [-4.99, -10.33, 19.551], [-10.569, -10.721, 19.801], [-3.659, -6.225, 19.771], [-5.024, -1.712, 19.694], [-7.781, -7.486, 20.659], [-9.247, -2.931, 20.52], [-6.388, -11.973, 20.64]]}}], "notes_on_the_results": {"notes": ["in cell 1 the two interfaces together are rich in the semiconductor's anions, as the search could choose among a face's endings and add atoms; a real contact with fewer to draw on could have another barrier", "the search could add or remove atoms at the chemical potentials given, as if from a reservoir, and the interface energy includes what that gained; had the two crystals been their only source, with pure elements left over, the same cells would give 0.47 J/m², or less if those elements reacted in turn", "the calculated gap is 0.2 to 0.4 eV narrower than the measured one"]}, "run_times": ["structure search with the learned potential PET-MAD (222 atoms): 1,719 s on 16 vCPUs (AMD EPYC).", "r²SCAN relaxation in our DFT code (222 atoms): 1,514 s on 60 vCPUs (AMD EPYC).", "r²SCAN single point in our DFT code (222 atoms): 567 s on 60 vCPUs (AMD EPYC)."]}